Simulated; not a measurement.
{"formula": "KMn(PO4)2", "space_group": "P-1", "property": "magnetic ground state among collinear orders", "method": {"name": "r²SCAN+U (U = 1.7 eV on Mn)", "program": "dft", "known_error": "On oxides and halides with a U in our tests, it told rightly whether a magnet has a net moment or is an antiferromagnet in 158 of 184, missed measured ordered moments by 0.3 μB on average, and gave an order to 10 of 11 that really have none. Its competing phases and elements may have used any of our builds. Put on one zero, their energies agreed within 0.13 meV per atom in nine of ten, but about one magnetic run in fifty ended in another state."}, "notes": ["The moments are spins alone, and a site's is that within a sphere whose radius is about 0.4 of its atom's shortest bond.", "A label such as O4 counts that element's sites, in the structure's order.", "In our tests on oxides, the gap in r²SCAN with a U missed measured ones by 0.5 eV on average, and was about as often too wide as too narrow."], "caution": "Some of these results are doubtful; see the notes after them.", "values": {"magnetic_order": "ferromagnetic", "kind_of_order_is_decided_in_this_method": false, "net_moment_μB_per_formula_unit": 2.0, "magnetisation_T": 0.16, "site_moments_μB": {"Mn": 2.6, "O4": -0.29, "O2": -0.08}, "list_of_orders_from_another_structure_or_filling": [{"order": "spins opposed in all of the Mn–Mn pairs at 4.81 Å and none at 7.44 Å", "energy_meV_per_magnetic_atom": -47}, {"order": "parallel spins", "energy_meV_per_magnetic_atom": 0}, {"order": "spins opposed in half of the Mn–Mn pairs at 4.81 Å and none at 7.44 Å", "energy_meV_per_magnetic_atom": 182}, {"order": "spins opposed in none of the Mn–Mn pairs at 4.81 Å and all at 7.44 Å", "energy_meV_per_magnetic_atom": 182}]}, "structure": {"cell": {"a": 4.812, "b": 4.816, "c": 7.439, "alpha": 84.84, "beta": 85.04, "gamma": 60.85}, "sites": [["K", "1a", 0, 0, 0], ["Mn", "1b", 0, 0, 0.5], ["P", "2i", 0.3572, 0.3544, 0.2876], ["O", "2i", 0.0814, 0.6766, 0.3451], ["O", "2i", 0.3011, 0.0742, 0.3583], ["O", "2i", 0.3202, 0.702, 0.6532], ["O", "2i", 0.3662, 0.3488, 0.0809]], "relaxed_in": "r²SCAN+U (U = 1.7 eV on Mn)", "starting_structure": "a calculated one from the Open Quantum Materials Database"}, "ground_state": {"method": "r²SCAN+U", "program": "dft", "energy_above_hull_meV_per_atom": 90}, "notes_on_the_results": {"notes": ["Opposed spins lay about as low or lower in the rougher runs, and that order may not have been relaxed in the structure by which parallel spins then gained, so the kind of order isn't decided.", "By their coarse meshes of k-points, the list's energies can be several meV off.", "The runs in the list of orders had another structure, spin state or filling of the orbitals than the ground state, so their energies don't measure the coupling of its spins.", "The crystal's relaxation began in space group P-3 with 12 atoms in the primitive cell, and didn't keep that symmetry.", "This is the lowest state found from 18 collinear starts. The list's distances and energies, per Mn, are from rougher runs with fewer k-points, on one structure close to the final one. With the two compared states relaxed and with the full k-points, none of them lies lower. One opposed order ends in a cell of another shape, which differs from this one by a strain of up to 9%, and lies 8.0 meV per Mn above this state. That isn't a coupling of the spins. The list leaves out further states, from +208 up. In the list, the state at +182 is a metal.", "The starting structure's symmetry leaves electrons in a partly filled degenerate level, so strains that split it were tried too, and led to this state.", "Parallel spins gain 110 meV per Mn on leaving the crystal's symmetry, under which the electrons share a degenerate level's orbitals equally. That comes from filling some of those orbitals rather than others, together with the distortion, and mostly from the filling if the atoms hardly move.", "The electrons with a U may settle in several states, and this is the lowest that a search found in this cell. A run that starts from free atoms' orbitals, with high parallel spins, ends instead in a metal. That lies 4 meV per atom above the lowest state that a search of the orbitals finds, with both on a starting guess that a learned potential had relaxed and DFT hadn't."]}}